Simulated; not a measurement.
{"formula": "Zr2Se3", "space_group": "P-31c", "property": "optical response and colour of a metal", "method": {"name": "r²SCAN", "program": "dft", "known_error": "In our tests on 21 metals, its reflectance near 633 nm missed the measured one by 4 percentage points in the median, but by 19 to 28 in copper, TiN and AuAl₂, and in an earlier test by 38 in VN."}, "notes": ["The spectrum is that of independent particles, without local fields or spin–orbit coupling. The free electrons' damping isn't calculated, but taken as 0.1 eV. The transitions between bands are smeared by 0.1 eV, and their lifetimes, which would smooth peaks and dips, are left out.", "A reflectance is a flat surface's at normal incidence, and the colour is that of its mirror reflection in daylight. They and ε are means over polarisations. The film is free-standing and has that mean ε, and the sunlight is AM1.5G. The sphere is far smaller than the wavelength, and a value for a range is a mean over photon energy. The dip is the lowest clear local minimum from 390 to 750 nm, and its place is only rough.", "The lowest plasmon is taken as the first energy at which ε₁ rises through zero with an ε₂ under 2, or under 5 if that zero is sharp. The strongest peak of energy loss can lie far higher. Over 8 eV ε₁ often grazes zero, so the plasmon can be many eV wide, and another zero could have counted. Its energy hasn't been tested against measurement.", "The remaining notes are on the crystal's structure and ground state.", "The crystal lies 23 meV per atom above another structure of this formula, one built by analogy with a form of Hf₂Se₃, in space group Cc."], "structure": {"cell": {"a": 6.541, "c": 12.806}, "sites": [["Zr", "2b", 0, 0, 0], ["Zr", "2c", "1/3", "2/3", 0.25], ["Zr", "4f", "1/3", "2/3", 0.0025], ["Se", "12i", 0.0056, 0.3317, 0.6285]], "relaxed_in": "r²SCAN", "starting_structure": "a calculated one from the Open Quantum Materials Database"}, "values": {"unscreened_plasma_energy_of_free_electrons_eV": 2.62, "least_unscreened_plasma_energy_over_polarisations_eV": 1.08, "polarisation_of_plasmon_and_onset": "across c", "lowest_plasmon_eV": 18.85, "interband_onset_eV": null, "reflectance_percent": {"450 nm": 29, "550 nm": 24, "633 nm": 26, "650 nm": 29}, "permittivity_at_633_nm": {"ε1": 1.9, "ε2": 5.3}, "dip_in_reflectance": {"wavelength_nm": 580, "reflectance_percent": 22}, "interband_ε2": {"0.5 eV": 15, "0.75 eV": 19, "1 eV": 20, "1.25 eV": 18, "1.5 eV": 9.6, "2 eV": 4.8, "3 eV": 6.7, "5 eV": 7.0}, "colour_CIELAB": {"L*": 56, "a*": 2, "b*": -8, "C*": 8}, "sunlight_absorbed_by_an_opaque_piece_percent": 61, "daylight_through_a_10_nm_film_percent": 60, "width_of_hyperbolic_range_eV": 0.19, "absorption_of_a_small_sphere_in_water_um2_per_um3": {"400 to 700 nm": 15, "700 to 1350 nm": 11}, "mean_interband_ε2_from_800_to_2500_nm": 18}, "ground_state": {"method": "r²SCAN", "program": "dft", "energy_above_hull_meV_per_atom": 23, "magnetic_order": "none"}, "notes_on_the_results": {"notes": ["The free electrons' plasma energy is 2.62 eV (3.1 across c and 1.1 along c). The plasmon is given for light polarised across c, where the crystal conducts best. That polarisation's ε₁ first rises through zero at 0.86 eV, but with an ε₂ of 14 that is too damped to count as a plasmon. The lowest zero that is sharp, or has little loss, is the plasmon at 18.85 eV.", "Up to 8 eV, the mean ε₂ of the transitions between bands has local peaks of 22 at 1.1 eV and 9.4 at 6.0 eV. For light polarised across c, the ε₂ of the transitions between bands is already over 1 at 0.3 eV, the lowest energy that is looked at, so no onset is given. A clear window, in which it stays under 1 just above the plasmon, is looked for only where the plasmon lies under 5 eV.", "At 633 nm, depending on the polarisation, it reflects 29% across c and 21% along c, a contrast of 7 points by the unrounded values.", "Between 0.5 and 5 eV, a small sphere of it in water absorbs with its most prominent peak at 1.88 eV, where its cross-section for each volume is 20 μm² per μm³ and ε is 1.1 + 5.1i for the polarisation that absorbs most. By 5 eV that cross-section has risen further, to 34. The sphere's plasmon needs ε₁ near −3.5 and a small ε₂.", "From 0.3 eV, the lowest energy that is looked at, to 0.49 eV the crystal is hyperbolic: ε₁ is negative for one polarisation and positive for another, and in both larger in size than ε₂. The loss matters least at 0.36 eV, where ε is −59 + 32i across c and 26 + 11i along c. Its upper end is set by the negative ε₁, and just beyond it ε is −20 + 20i across c."]}, "run_times": {"this_property": ["r²SCAN single point with independent-particle optics (20 atoms, 196 k-points, 318 bands, k·p interpolation between the k-points): 4.9 min on 16 vCPUs (Intel Xeon)."]}}